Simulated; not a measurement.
{"formula": "NaSr3Cl7", "space_group": "Cmcm", "property": "effective masses", "method": {"name": "r²SCAN+rVV10 without spin–orbit coupling or phonons, as the bare bands' conductivity masses, averaged over each edge's carriers at 300 K", "program": "The DFT code and BoltzTraP2 26.3.1", "known_error": "In our tests against HSE06 with spin–orbit coupling, r²SCAN's mean masses were 8% off for the electrons of 12 semiconductors and 13% off for the holes of nine, which were mostly too light."}, "notes": ["A carrier's mass is the harmonic mean over directions.", "The distance to the next band is the least at one k-point, among the states within 0.1 eV of the edge.", "Values are capped at 50 mₑ. A heavier mass is only rough, and the interpolation's noise can make it far too light.", "The remaining notes are on the crystal's structure and ground state.", "The gap of a halide in r²SCAN+rVV10 is typically 25 to 35% too narrow, by our tests."], "structure": {"cell": {"a": 9.824, "b": 13.552, "c": 9.5}, "sites": [["Na", "4a", 0, 0, 0], ["Sr", "4b", 0, 0.5, 0], ["Sr", "8g", 0.2255, 0.2286, 0.25], ["Cl", "4c", 0, 0.0922, 0.25], ["Cl", "4c", 0, 0.3688, 0.25], ["Cl", "4c", 0, 0.6371, 0.25], ["Cl", "16h", 0.2334, 0.1239, 0.5266]], "relaxed_in": "r²SCAN+rVV10", "starting_structure": "a calculated one from the Alexandria database"}, "values": {"electron_mass_mₑ": 0.46, "electron_masses_by_direction_mₑ": {"along a": 0.44, "along b": 0.44, "along c": 0.5}, "electron_density_of_states_mass_mₑ": 0.45, "effective_density_of_conduction_states_at_300_K_per_cm3": 7.6e+18, "conduction_bottom_at": "Γ", "distance_to_the_next_conduction_band_eV": 0.63, "hole_mass_mₑ": 1.7, "hole_masses_by_direction_mₑ": {"along b": 0.59, "along c": 11, "along a": "over 50"}, "hole_density_of_states_mass_mₑ": 7.4, "effective_density_of_valence_states_at_300_K_per_cm3": 5.1e+20, "valence_top_at": "Γ", "distance_to_the_next_valence_band_eV": 0.0}, "ground_state": {"method": "r²SCAN+rVV10", "program": "dft", "energy_above_hull_meV_per_atom": 63, "magnetic_order": "none"}, "notes_on_the_results": {"notes": ["Holes, whose edge lies at Γ: 0.59 mₑ along b, 11.2 along c and 130 along a, with a harmonic mean of 1.66. Their density-of-states mass, with all bands and valleys, is 7.41 mₑ. At the edge's own wavevector, the next band lies 0.10 eV lower. Among the states within 0.1 eV of the edge, that vertical distance falls to zero."]}, "run_times": {"this_property": ["r²SCAN+rVV10 single point with band energies, 5 runs (22 atoms, 16 k-points): from 13 s (bands at 24 k-points) to 59 s (bands at 145 k-points) on 16 vCPUs (Intel Xeon), summing to 3.4 min.", "r²SCAN+rVV10 single point with band energies (22 atoms, 16 k-points, bands at 1 k-point): 18 s on 4 vCPUs (Intel Xeon).", "BoltzTraP2, band interpolation and Boltzmann transport (22 atoms, 9 bands, 386 irreducible k-points): 3 s on 4 vCPUs (AMD EPYC).", "Together these used 56 vCPU-minutes."]}}